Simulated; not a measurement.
{"formula": "Ti3GaC", "space_group": "P2/m", "property": "electric field gradients and quadrupole couplings", "method": {"name": "r²SCAN", "program": "dft", "known_error": "In our tests on 74 crystals, 83 quadrupole couplings of various elements lay typically 10% from the measured ones, and within 25% four times in five, though small ones can be far off."}, "notes": ["The gradients are for atoms at rest. Vzz is the tensor's principal value of largest size. A coupling is the size of eQVzz/h, for the isotope's tabulated quadrupole moment Q (Stone, IAEA, INDC(NDS)-0833, 2021). A site's number counts its element's sites in the structure's order."], "caution": "Some of these results are doubtful; see the notes after them.", "structure": {"cell": {"a": 3.057, "b": 4.124, "c": 5.754, "beta": 96.4}, "sites": [["Ti", "1a", 0, 0, 0], ["Ti", "2n", 0.448, 0.5, 0.7512], ["Ga", "1c", 0, 0, 0.5], ["C", "1b", 0, 0.5, 0]], "relaxed_in": "r²SCAN", "starting_structure": "a calculated one from the Alexandria database"}, "values": {"sites": {"Ti1": {"Vzz_1e21_V_per_m2": -10.7, "asymmetry": 0.67, "isotope": "49Ti", "quadrupole_coupling_size_MHz": 63.8, "highest_NQR_line_MHz": 13.0}, "Ti2": {"Vzz_1e21_V_per_m2": 5.51, "asymmetry": 0.17, "isotope": "49Ti", "quadrupole_coupling_size_MHz": 32.9, "highest_NQR_line_MHz": 7.03}, "Ga": {"Vzz_1e21_V_per_m2": 9.0, "asymmetry": 0.04, "Vzz_axis": "along a (towards a neighbouring Ga)", "isotope": "69Ga", "quadrupole_coupling_size_MHz": 37.2, "highest_NQR_line_MHz": 18.6}, "C": {"Vzz_1e21_V_per_m2": -0.34, "asymmetry": 0.73}}}, "ground_state": {"method": "r²SCAN", "program": "dft", "energy_above_hull_meV_per_atom": 112, "magnetic_order": "none"}, "notes_on_the_results": {"notes": ["By Löwdin's projections, Ga's p orbital along the axis of Vzz holds 0.74 electrons, and the two across it 0.98 each on average. These counts move charge from anions to cations, so they compare only between sites with like neighbours, and to about 0.03 electron. In our tests such counts followed large changes of a gradient, but not always those of about 10%.", "At Ti1, Ti2 and C, a coarser mesh of k-points may change the gradient by up to a quarter, or by 0.04 × 10²¹ V/m² where it is small.", "The remaining notes are on the crystal's structure and ground state.", "The crystal lies 112 meV per atom above another structure of this formula, one from OQMD in space group Cmcm."]}, "run_times": {"this_property": ["r²SCAN single point with electric field gradients, 2 runs (5 atoms): 14 s (2,652 k-points) and 19 s (5,488 k-points) on 16 vCPUs (Intel Xeon).", "r²SCAN single point (5 atoms, 1,200 k-points): 28 s on 4 vCPUs (Intel Xeon).", "Together these used 11 vCPU-minutes."]}}